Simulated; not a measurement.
{"formula": "BaPtZn3", "space_group": "Imma", "property": "core-level binding energy in X-ray photoemission", "of": {"line": "Pt 4f7/2"}, "method": {"name": "HSE06 without the valence electrons' spin–orbit coupling, with a core electron lifted to the Fermi level on one atom in a supercell of 40 atoms, and the valence electrons relaxed (ΔSCF)", "program": "dft", "known_error": "In our tests without moments, this calculation in HSE06 put 15 measured lines of elements past Ti too low by 0.4 to 2.8 eV, so only differences between one element's crystals should be set against measurements."}, "notes": ["The energies are the calculation's own, with no measured line to set their scale. In the supercell, the DFT code's search for a lower state of the electrons was off. Satellites, vibrations and surfaces are left out."], "structure": {"cell": {"a": 6.462, "b": 9.587, "c": 7.261}, "sites": [["Ba", "4e", 0, 0.25, 0.4098], ["Pt", "4a", 0, 0, 0], ["Zn", "4e", 0, 0.25, 0.9124], ["Zn", "8g", 0.25, 0.5513, 0.25]], "relaxed_in": "r²SCAN", "starting_structure": "a calculated one from the Open Quantum Materials Database"}, "values": {"binding_energy_from_the_fermi_level_eV": 70.67, "counted_from": "the Fermi level"}, "ground_state": {"method": "r²SCAN", "program": "dft", "energy_above_hull_meV_per_atom": 0, "magnetic_order": "none"}, "notes_on_the_results": {"notes": ["The same calculation in plain r²SCAN gives 71.79 eV. Part of that difference is the core's own, and alike in all of the element's crystals."]}, "run_times": {"this_property": ["HSE06 single point (10 atoms, 128 k-points): 31 s on 16 vCPUs (AMD EPYC).", "HSE06 ΔSCF core-level binding energy from a ground state and a spin-polarised core-hole run (40 atoms, 32 k-points): 56 min on 32 vCPUs (Intel Xeon).", "r²SCAN single point (10 atoms, 128 k-points): 12 s on 4 vCPUs (AMD EPYC).", "r²SCAN ΔSCF core-level binding energy from a ground state and a spin-polarised core-hole run (40 atoms, 32 k-points): 2.1 min on 16 vCPUs (AMD EPYC).", "Together these used 31 vCPU-hours."]}}